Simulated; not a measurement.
{"title": "On bare bixbyite In₂O₃(111), one In atom takes 1 Me₂amd", "sort": "removal by an acid", "process": "A model of a step in thermal atomic layer etching. Materials and reagents are varied systematically, so this pair needn't be a known or workable etch.", "surface": "bare bixbyite In₂O₃(111). The reacting atom is one of the top In atoms, chosen for its low coordination. It starts with 5 O as neighbours.", "notation": "Each energy is that of its equation's right side less the left, so it's negative where energy is released. What isn't in square brackets is a gas. Me₂amd is N,N'-dimethylacetamidinate.", "series": [{"series": "On oxides, a metal atom takes 1 Me₂amd", "what_changes": "the surface", "here": "bare bixbyite In₂O₃(111)"}, {"series": "On the (111) face of a bixbyite oxide, a metal atom takes 1 Me₂amd", "what_changes": "the compound", "here": "In₂O₃"}, {"series": "On bare bixbyite In₂O₃(111), one In atom takes 1 of an anionic ligand", "what_changes": "the ligand", "here": "Me₂amd"}, {"series": "On bare bixbyite In₂O₃(111), one In atom takes one Me₂amd after another", "what_changes": "their number", "here": 1}], "method": {"slab": "The slab was cut from the bulk crystal, with 3 trilayers, of which the lowest is held. Its back is bare and relaxed. For this record DFT relaxed all but the 40 held atoms of the slab's 120 (In₄₈O₇₂), in a periodic cell of 14.32 by 14.32 Å at 120° (1.78 nm²) that is 27.5 Å high.", "dft": "Plane-wave PAW DFT in our DFT code, with a cutoff of 570 eV (around which the plane waves fade out), the Γ point alone, Gaussian smearing of 0.02 eV and a dipole correction. Each gas is one molecule in a box, at the same cutoff. Structures were converged on r²SCAN+rVV10's own forces, to 0.03 eV/Å unless a doubt says otherwise, by our optimiser, in which a learned potential only chooses the next point. Each energy is then a single point with a search for lower electronic states, magnetic ones included. The values in HSE06-D3(BJ), rev-vdW-DF2, RPBE and ωB97M-V are such single points on r²SCAN+rVV10's structures, and not those methods' own minima or saddles. RPBE has no dispersion term, so can put a state that dispersion binds, as it does a large adsorbed molecule, far too high.", "search": "Each changed surface was searched with the potential PET-MAD-S 1.6, learned from r²SCAN without spin, with D3(BJ) added, in 432 relaxations from random starts, short hot dynamics, ligands placed anew, hops of anions and hops of protons. Only forms in which every ligand is whole and bonded to the reacting atom, and no other metal atom has moved by over 1.6 Å, were counted. Those counts include a deeper search, from new starts and with more moves of anions, for the surface with 1 Me₂amd on its In atom and 1 H on its O atoms. Molecules' shapes and spins were searched with the learned potential OrbMol-v2. DFT relaxed the lowest one or few of each, and its own lowest is given. A lower form may exist."}, "known_errors": ["This sort missed our check against whether acetylacetone etches oxide powders continuously, a little or not at all, which tests only an order. Over 9 cases, the energy of an atom's whole removal from one flat face in r²SCAN+rVV10 put 7 of 20 like pairs (35%) in the measured order, where the mark was 75% and chance gives 50%. So these energies alone don't tell which oxides an acid etches. No other acid was tested. Split afterwards, 4 of 6 pairs of one valence were right, but only 3 of the other 14. The likely reason is that these energies lack the entropy of the gas that is used up, and so favour a metal that takes more ligands.", "A search with twice the effort and another seed led DFT to a form of one of the changed surfaces over 0.1 eV lower in 11 of 46 repeated cases (by up to 1.33 eV). Those repeats were made without any deeper search. On halides, slabs with 1.5 to 2.1 times the atoms changed 12 cases' energies by 0.076 eV on average (2.1% of their mean size), and by at most 0.22. VASP, on the same structures and where it found the same total moments, changed 26 cases' energies by 0.035 eV on average (1.3% of their mean size), and by at most 0.18. A finer k-mesh changed 24 cases' energies by 0.007 eV on average (0.2% of their mean size), and by at most 0.08.", "With two or more ligands on the atom, one search alone can miss a far lower form. ", "Molecules and crystals passed our check of the changes between like cases, against measured or tabulated enthalpies, which include the vibrations that these energies lack. r²SCAN+rVV10's mean errors, with their shares of the enthalpies' mean size, were 0.17 eV (5%) for 19 sublimations of halides, 0.10 eV (9%) for 13 gaseous dimers and adducts, 0.31 eV (33%) for 9 gas reactions that each exchange two to four F for Cl (half of it from InF₃ alone) and 0.33 eV (35%) for 4 reactions that form gaseous acetylacetonates. In the first two groups its values mostly lie above the enthalpies. On r²SCAN+rVV10's structures the four shares were 4, 8, 50 and 52% in HSE06-D3(BJ); 11, 10, 39 and 46% in rev-vdW-DF2; 43, 42, 41 and 53% in RPBE; 4, 5, 35 and 24% in ωB97M-V.", "Energies are electronic ones, extrapolated to no smearing, with no zero-point, thermal or entropy terms and no spin–orbit coupling. They hold for this slab and coverage, and the slab's size wasn't varied for this case.", "These are differences between minima. No barrier was calculated, nor any decomposition of the ligands, and each gas is the one written molecule, though some would condense or form larger ones."], "values": [{"quantity": "energy to take up the last ligand from its acid", "definition": "[the starting surface] + H(Me₂amd) → [the surface with 1 Me₂amd on its In atom and 1 H on its O atoms]", "eV": {"r²SCAN+rVV10": -1.92, "HSE06-D3(BJ)": -1.89, "rev-vdW-DF2": -1.49, "RPBE": -0.19}, "agreement": "The 3 methods with dispersion agree on the sign, and span 0.43 eV, or 22% of r²SCAN+rVV10's value. RPBE, without dispersion, has the same sign as r²SCAN+rVV10."}], "notes": ["In the search for the surface with 1 Me₂amd on its In atom and 1 H on its O atoms, the learned potential met a form 0.21 eV below its own lowest, in which a ligand was no longer bonded to the reacting atom, and which DFT didn't calculate. That form was passed over, so the state may be metastable."], "states": {"about": "All of these are r²SCAN+rVV10's, unless a key names another method. An atom's number is its place in the cell, and a bonded neighbour is any atom within about 1.3 times the sum of the covalent radii. A slab's gap and edges are those of the whole thin slab at its k-points, surface states and underside included, so they aren't the material's own. The dipole is the whole cell's, and is positive where its positive end is on top. Numbers differ from state to state. Positions are those of the reacting atom, its ligands and their bonded neighbours, or of the atoms around a vacancy, with the vacuum along +z.", "each": [{"state": "the starting surface", "formula": "In₄₈O₇₂", "bonded_neighbours_Å": {"In107": "O116 2.10, O78 2.13, O109 2.13, O110 2.15, O89 2.30"}, "bonds_that_tie_it_to_the_surface_Å": {"In107": [2.1, 2.13, 2.13, 2.15, 2.3]}, "bader_charges_e": {"In107": 1.91}, "gap_eV": {"r²SCAN+rVV10": 1.42, "HSE06-D3(BJ)": 2.39}, "band_edges_from_the_vacuum_eV": {"r²SCAN+rVV10": {"highest_filled": -6.51, "lowest_empty": -5.09}, "HSE06-D3(BJ)": {"highest_filled": -7.19, "lowest_empty": -4.8}}, "dipole_e_Å": 0.0, "positions_Å": "O78 5.51 3.12 10.99; O89 3.23 4.23 12.35; In107 5.17 3.21 13.09; O109 6.97 2.15 13.48; O110 5.53 5.29 13.48; O116 3.66 1.83 13.58"}, {"state": "the surface with 1 Me₂amd on its In atom and 1 H on its O atoms", "formula": "In₄₈C₄H₁₀N₂O₇₂", "other_starts_relaxed_by_dft_lie_higher_by_eV": [0.06, 0.06, 0.13, 0.15], "bonded_neighbours_Å": {"In107": "O116 2.10, O109 2.18, O110 2.19, O78 2.22, O89 2.32, N121 2.28", "H136": "O119 0.96"}, "bonds_that_tie_it_to_the_surface_Å": {"In107": [2.1, 2.18, 2.19, 2.22, 2.32]}, "ligands'_bonds_to_metal_atoms_Å": ["Me₂amd: N121–In107 2.28, N125–In105 2.23"], "rise_from_its_starting_place_Å": 0.13, "bader_charges_e": {"In107": 1.95, "N121": -1.27, "N125": -1.27, "sum over the ligands": -0.58}, "gap_eV": {"r²SCAN+rVV10": 0.67, "HSE06-D3(BJ)": 1.45}, "band_edges_from_the_vacuum_eV": {"r²SCAN+rVV10": {"highest_filled": -5.06, "lowest_empty": -4.39}, "HSE06-D3(BJ)": {"highest_filled": -5.57, "lowest_empty": -4.12}}, "dipole_e_Å": 0.64, "positions_Å": "O78 5.55 3.11 11.04; O89 3.28 4.25 12.25; In105 1.92 2.84 13.14; In107 5.14 3.26 13.22; O109 6.99 2.15 13.53; O110 5.58 5.40 13.35; O116 3.71 1.73 13.41; O119 -0.07 1.94 14.06; N121 4.43 3.75 15.33; C122 5.60 3.87 16.19; C123 3.26 4.19 15.73; C124 3.13 4.88 17.07; N125 2.15 4.08 14.98; C126 0.92 4.67 15.49; H127 5.93 4.90 16.30; H128 5.42 3.45 17.19; H129 6.41 3.30 15.75; H130 2.50 4.29 17.74; H131 2.63 5.85 16.95; H132 4.08 5.05 17.55; H133 0.09 4.39 14.84; H134 0.65 4.33 16.50; H135 0.96 5.77 15.52; H136 -0.21 1.91 15.02"}, {"state": "H(Me₂amd)", "formula": "C₄H₁₀N₂", "other_starts_relaxed_by_dft_lie_higher_by_eV": [0.05], "bonded_neighbours_Å": {"H1": "N2 1.00"}, "bader_charges_e": {"H1": 0.39, "N6": -1.24}}]}, "run_times": ["r²SCAN+rVV10 relaxation in our DFT code, with the learned potential PET-MAD choosing the steps, 6 runs (120 to 136 atoms): 43 to 101 s each on 16 vCPUs (AMD EPYC, Intel Xeon).", "r²SCAN+rVV10 single point in our DFT code, with a search for lower electronic states, 6 runs (120 to 136 atoms): 70 to 364 s each on 16 vCPUs (AMD EPYC, Intel Xeon, Intel Xeon 6975P-C).", "search for low forms with the learned potential PET-MAD and D3(BJ), 3 runs (122 to 136 atoms): 1,343 to 3,861 s each on 16 vCPUs (AMD EPYC).", "search for low forms with the learned potential PET-MAD and D3(BJ), 2 runs (120 to 122 atoms): 1,525 to 2,192 s each on 32 vCPUs (AMD EPYC).", "rev-vdW-DF2 single point in our DFT code, with a search for lower electronic states, 2 runs (120 to 136 atoms): 56 to 97 s each on 16 vCPUs (AMD EPYC, Intel Xeon).", "RPBE single point in our DFT code, with a search for lower electronic states, 2 runs (120 to 136 atoms): 35 to 88 s each on 16 vCPUs (AMD EPYC, Intel Xeon 6975P-C).", "HSE06-D3(BJ) single point in our DFT code, with a search for lower electronic states, 2 runs (120 to 136 atoms): 15 to 22 s each on one H100.", "ωB97M-V single point in our DFT code, with a search for lower electronic states (120 atoms): 31 s on one H200.", "search for a molecule's low forms with the learned potential OrbMol-v2 (16 atoms): 80 s on 8 vCPUs (AMD EPYC).", "r²SCAN+rVV10 relaxation of a molecule in our DFT code, with the learned potential OrbMol-v2 choosing the steps, 2 runs (16 atoms): 28 to 30 s each on 16 vCPUs (AMD EPYC).", "r²SCAN+rVV10 single point of a molecule in our DFT code, with a search for lower electronic states, 2 runs (16 atoms): 45 to 47 s each on 8 vCPUs (AMD EPYC).", "rev-vdW-DF2 single point of a molecule in our DFT code, with a search for lower electronic states (16 atoms): 47 s on 8 vCPUs (AMD EPYC).", "RPBE single point of a molecule in our DFT code, with a search for lower electronic states (16 atoms): 29 s on 8 vCPUs (AMD EPYC).", "HSE06-D3(BJ) single point of a molecule in our DFT code, with a search for lower electronic states (16 atoms): 27 s on 16 vCPUs (AMD EPYC).", "ωB97M-V single point of a molecule in our DFT code, with a search for lower electronic states (16 atoms): 129 s on 16 vCPUs (AMD EPYC)."]}